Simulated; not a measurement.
{"formula": "Zr6RhZn5", "space_group": "Immm", "property": "Bader charges", "method": {"name": "r²SCAN, with Bader's analysis of the density", "program": "our DFT code", "known_error": "In our tests on over 100 crystals, our DFT code's and VASP's mean charges of an element differed by 0.01 e in the median, and by about 0.3 e at most, in perchlorates, where our DFT code's match a calculation with all the electrons."}, "notes": ["Sites are numbered by element in the order of the structure's list, and are given only where an element's atoms differ by 0.05 e or more.", "A Bader charge is not an oxidation state: in a salt it's usually smaller, and in an alloy it also counts how the atoms share the space.", "Our own script averages the atoms' charges, and gives any maximum of the density on a bond between two like atoms of a non-metal or metalloid to those atoms.", "Electrons between the atoms, as in an electride, count as an atom's unless the density has a maximum there."], "values": {"mean_charges_e": {"Zr": 1.21, "Rh": -1.97, "Zn": -1.06}, "charges_of_unlike_sites_e": {"Zr1": 1.27, "Zr2": 1.18, "Zn1": -1.02, "Zn2": -1.0, "Zn3": -1.14}, "mean_basin_volumes_Å3": {"Zr": 16.2, "Rh": 24.6, "Zn": 19.5}}, "structure": {"cell": {"a": 4.686, "b": 6.609, "c": 14.143}, "sites": [["Zr", "4g", 0, 0.2474, 0], ["Zr", "8l", 0, 0.2512, 0.3344], ["Rh", "2b", 0, 0.5, 0.5], ["Zn", "2c", 0.5, 0.5, 0], ["Zn", "4i", 0, 0, 0.1697], ["Zn", "4j", 0.5, 0, 0.3328]], "relaxed_in": "r²SCAN", "starting_structure": "a calculated one from the Alexandria database"}, "ground_state": {"method": "r²SCAN", "program": "our DFT code", "energy_above_hull_meV_per_atom": 44, "magnetic_order": "none"}, "run_times": {"this_property": ["Our DFT code, r²SCAN single point with Bader charges (12 atoms, 432 k-points): 19 s on 16 vCPUs (Intel Xeon)."]}}